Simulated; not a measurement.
{"step": "MoF5* + H* → MoF4* + HF*", "face": "tetragonal MoSi₂(110)", "about": "Part of a network of reactions for the thermal atomic layer deposition of MoSi2 on itself. The slab was cut from the crystal at rev-vdW-DF2's lattice (a = 3.215, c = 7.867 Å), and is 6.8 Å thick, with its lowest 50% of atoms held and Mo and Si outermost. In rev-vdW-DF2 its surface energy is 8% above that of the lowest face that was tried, (112), at chemical potentials midway between those of the film's equilibria with its two neighbouring solids. In rev-vdW-DF2's tests of this slab with Cl, CO and an adatom, a finer k-mesh than the energies' moved an energy of adsorption by up to 0.005 eV (0.2%), a wider cell (where the site was the same) by 0.007 eV (0.3%), and more held layers by 0.04 eV (2.1%), where the percentages are of those energies' mean size. The film is taken to be this form of the crystal, though it may grow in another, or be amorphous.", "method": "Plane-wave PAW DFT in our DFT code. rev-vdW-DF2 made the structures and vibrations, from starts that learned potentials proposed, and r²SCAN+rVV10, optB88-vdW and RPBE are single points on those structures. optB88-vdW is close kin to rev-vdW-DF2, so their agreement shows little, and RPBE has no dispersion, so it binds large fragments too weakly. A star marks what is adsorbed. Each fragment is alone in its cell on a clean face, where a film that grows is crowded and rough. Energies are electronic, with no zero-point energy unless they say so. The slab is Mo28Si56, with its lowest 42 atoms held, in a cell of 1.25 nm² by 25 Å, with a dipole correction. Its k-mesh is 2×2 shifted for structures and 3×3 for energies, which are extrapolated from a Gaussian smearing of 0.2 eV. Each energy had a search for lower electronic states. rev-vdW-DF2's also tested for a magnet, and the other methods have spin only where it found one. Wavenumbers are with the slab held still, so by the reduced mass the stretch of a bond to one of its atoms is too low, by up to about half where that atom is much the lighter. Reactants and products are each at their lowest found, and apart, from runs that aren't among those timed here. For a metal complex that any cycle doses, a whole silane, H2, O2, O3 and N2O, that is only among the forms in which it lands from the gas. Atoms count as bonded within 1.22 times the sum of their covalent radii plus 0.1 Å, and hollows of different stacking aren't told apart.", "search": "The learned potential PET-MAD began 18 scans and 40 guesses with the bonds half made, and refined the lowest, which it also tried at 24 other places. Another learned potential climbed from 32 copies of the lowest tops. DFT tried 2 of the lowest paths, and a lower one may exist. Moves between sites and conformers are taken to be faster than the step. One calculator jumped between all these structures, which is the likely cause of any warning on its trajectory's energy.", "known_errors": ["Against 15 barriers of small molecules on Ru, Rh, Ir and NiAl, derived from measurements (three are those of functionals that match molecular beams, one of them RPBE), the mean absolute error was 0.41 eV (46% of the mean size) in rev-vdW-DF2, 0.50 (55%) in r²SCAN+rVV10, 0.35 (39%) in optB88-vdW and 0.16 (18%) in RPBE. On average rev-vdW-DF2 put the 7 from the gas 0.56 eV (77%) too low, the 5 splittings on the surface 0.29 eV (31%) too low and the 3 recombinations 0.28 eV (22%) too high. In rev-vdW-DF2, 29 differences between them of over 0.2 eV (0.87 on average) were 58% off, and 86% had the right sign. So rev-vdW-DF2 missed our pass mark (0.2 eV and 25%, with differences under 50% off and 85% right in sign). RPBE met it. Trends between faces are barely tested. No measured case had a halogen, a precursor or a large ligand, or was on Mo or a silicide.", "In all 26 whole reactions that were checked against tabulated enthalpies (of metal halides, carbonyls and RuO₄), all four methods put the way from the gaseous precursor to the film too far uphill, by a mean 1.6 to 1.9 eV a molecule (47% to 57% of the mean size). Their spread doesn't show this error, and how it's shared among the steps is unknown.", "A random 162 steps were searched again on PET-MAD alone, about three times as hard and from another seed. In rev-vdW-DF2 its top was over 0.1 eV lower (about 14% of a typical barrier) in 24, and that much higher in 11. Only 10 of the lower ones were converged saddles that lead to the products, and those were at most 0.5 eV lower.", "As a test of the program alone, VASP made r²SCAN+rVV10 single points on the same structures for 1099 steps of smaller fragments without spin. Its barriers differed from our DFT code's by a mean 0.004 eV (0.6% of their mean size), and by at most 0.03."], "outcome": "The top is a saddle that was converged on DFT's forces, with a negative curvature along its mode. DFT relaxations from its two sides gave the structures before and after it. Those could stop at 0.05 eV/Å, so either may be a shelf and no true minimum.", "top_above_the_reactants_eV": {"r²SCAN+rVV10": 1.52, "optB88-vdW": 1.55, "RPBE": 1.57}, "reaction_energy_eV": {"rev-vdW-DF2": 0.32, "r²SCAN+rVV10": 0.28, "optB88-vdW": 0.37, "RPBE": 0.18, "range": "0.19 eV, 66% of their mean size (0.09 eV without RPBE)", "signs": "agree"}, "rates": {"about": "By transition-state theory, at kT/h over the highest in free energy of the top and the two sides, with no tunnelling, diffusion or count of equivalent paths. Where two fragments meet, a constant is per site, and is to be multiplied by both coverages. The adsorbate's atoms vibrate harmonically on a rigid slab, with imaginary modes and those under 50 cm⁻¹ raised to that, which understates the entropy of what is loosely bound.", "°C": [200, 300, 400], "forward": {"rev-vdW-DF2_zero_point_change_to_the_top_eV": -0.04, "rev-vdW-DF2_prefactor_over_the_top_at_300_°C_per_s": "3.3e+12", "log10_rate_constant_per_s": {"rev-vdW-DF2": [-2.9, -0.2, 1.7], "r²SCAN+rVV10": [-3.3, -0.5, 1.4], "optB88-vdW": [-3.6, -0.8, 1.2], "RPBE": [-3.8, -1.0, 1.0], "range": [0.9, 0.8, 0.7], "range_without_RPBE": [0.7, 0.6, 0.5]}}, "backward": {"rev-vdW-DF2_zero_point_change_to_the_top_eV": -0.12, "rev-vdW-DF2_prefactor_over_the_top_at_300_°C_per_s": "3.5e+11", "log10_rate_constant_per_s": {"rev-vdW-DF2": [0.3, 2.2, 3.6], "r²SCAN+rVV10": [-0.4, 1.6, 3.1], "optB88-vdW": [0.2, 2.2, 3.6], "RPBE": [-2.1, 0.3, 1.9], "range": [2.4, 1.9, 1.7], "range_without_RPBE": [0.7, 0.6, 0.5]}}}, "in_rev-vdW-DF2": {"apart": {"MoF5*": "Mo to 2 Mo and 2 Si; F to 1 Mo (×2)", "H*": "H to 1 Mo", "MoF4*": "Mo to 2 Mo and 2 Si; F to 1 Mo (×2)", "HF*": "F to 1 Mo"}, "along_the_path": {"before": {"eV_against_the_top_on_the_structures_mesh": -0.66, "parting_Mo1–F6_Å": 1.91, "forming_F6–H7_Å": 2.53, "bonded": "Mo to 2 Mo and 2 Si; F to 1 Mo (×2); H to 1 Mo and 1 Si"}, "top": {"eV_against_the_top_on_the_structures_mesh": 0.0, "parting_Mo1–F6_Å": 2.17, "forming_F6–H7_Å": 1.24, "bonded": "Mo to 2 Mo and 2 Si; F to 1 Mo (×2)"}, "after": {"eV_against_the_top_on_the_structures_mesh": -1.15, "parting_Mo1–F6_Å": 5.86, "forming_F6–H7_Å": 0.95, "bonded": "Mo to 2 Mo and 2 Si; F to 1 Mo (×3)"}}, "at_the_top": {"bonds_to_the_slab_Å": {"Mo1–Si(s)": [2.47, 2.65], "Mo1–Mo(s)": [3.07, 3.07], "F4–Mo(s)": [2.09], "F5–Mo(s)": [2.15]}, "own_bonds_Å": {"Mo1–F2": 1.93, "Mo1–F3": 1.9, "Mo1–F4": 2.18, "Mo1–F5": 2.06, "Mo1–F6": 2.17, "F6–H7": 1.24}, "bader_charge_e": -1.32, "bader_charges_e": {"Mo1": 1.71, "F2": -0.63, "F3": -0.6, "F4": -0.66, "F5": -0.66, "F6": -0.64, "H7": 0.17}, "work_function_eV": {"clean": 4.45, "with_it": 5.23}, "d_band_centre_of_the_bonded_atoms_when_clean_eV": -0.11, "largest_move_of_a_slab_atom_Å": 0.16, "wavenumbers_cm-1": "1017i 66 72 93 100 116 200 226 245 271 291 327 335 353 393 416 434 544 586 624 838", "structure_Å": "Mo1 0.00 0.00 2.08; F2 1.82 -0.44 2.54; F3 -1.05 1.39 2.82; F4 1.10 1.88 2.03; F5 -0.02 -2.06 2.12; F6 -2.01 -0.73 2.43; H7 -2.75 -0.56 1.46; Si(s) 1.55 -0.32 -0.05; Si(s) -1.12 0.28 -0.11; Mo(s) -0.20 -2.24 -0.01; Mo(s) 0.68 2.17 0.01"}}, "run_times": ["a search for a fragment's poses with the learned potential PET-MAD (90 atoms): 1,641 s on 16 vCPUs (Intel Xeon).", "a search for a step's saddles with the learned potential PET-MAD (91 atoms): 2,260 s on 16 vCPUs (AMD EPYC).", "rev-vdW-DF2 search for a saddle and its ends in our DFT code, with the learned potential PET-MAD choosing the steps, 2 runs (91 atoms): 547 to 688 s each on 16 vCPUs (AMD EPYC).", "rev-vdW-DF2 relaxation of a slab in our DFT code (84 atoms): 23 s on 16 vCPUs (AMD EPYC).", "rev-vdW-DF2 single point on a slab in our DFT code, with a search for lower electronic states, 3 runs (84 to 91 atoms): 23 to 892 s each on 16 vCPUs (AMD EPYC, Intel Xeon).", "r²SCAN+rVV10 single point on a slab in our DFT code, with a search for lower electronic states, 2 runs (84 to 91 atoms): 89 to 272 s each on 16 vCPUs (AMD EPYC, Intel Xeon).", "optB88-vdW single point on a slab in our DFT code, with a search for lower electronic states, 2 runs (84 to 91 atoms): 34 to 120 s each on 16 vCPUs (AMD EPYC, Intel Xeon).", "RPBE single point on a slab in our DFT code, with a search for lower electronic states, 2 runs (84 to 91 atoms): 37 to 45 s each on 16 vCPUs (AMD EPYC).", "searches for saddles and their ends with a learned potential, and not DFT (91 atoms): 19 s on one shared H100.", "rev-vdW-DF2 force constants of an adsorbate by finite differences in our DFT code, 2 runs (91 atoms): 473 to 527 s each on 16 vCPUs (Intel Xeon)."]}